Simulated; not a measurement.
{"material": "amorphous Ge₃₀Te₅₇Se₁₃", "nominal_atomic_percent": {"Ge": 30.0, "Se": 13.0, "Te": 57.0}, "how_its_cells_were_made": "A learned potential (a NEP) cooled 6 melts of about 100 atoms (starting temperature 1200 K) at 0.7 K/ps, under 0.3 GPa, and another, PET-MAD, annealed them. VASP, in r²SCAN+rVV10 without spin, then relaxed each glass's atoms and volume at 0 K. The melts were cooled under a load, which was chosen to bring six trial glasses near their measured densities. So fast a quench leaves more disorder than a real glass has, and the composition may really crystallise or unmix.", "cell": "Number 3 of 6. One cell's values scatter about the glass's.", "atoms_in_the_cell": {"Ge": 30, "Se": 13, "Te": 57}, "structure": {"method": "A learned potential's quench, last relaxed in r²SCAN+rVV10 by our DFT code.", "cubic_cell_side_angstrom": 14.979, "positions_angstrom": {"Ge": [[6.25, 6.11, 13.43], [10.46, 11.76, 7.77], [11.35, 10.79, 3.66], [1.06, 6.83, 5.84], [0.4, 11.15, 12.25], [12.65, 13.74, 6.58], [12.67, 2.9, 0.74], [5.48, 2.35, 5.18], [8.52, 13.44, 14.49], [4.22, 8.54, 4.07], [1.43, 1.38, 0.84], [11.57, 10.75, 11.96], [14.18, 1.98, 3.53], [13.51, 9.1, 14.61], [4.26, 13.38, 10.26], [0.08, 4.74, 6.94], [2.29, 0.02, 4.14], [9.56, 12.04, 11.32], [8.29, 3.19, 7.28], [11.54, 2.56, 5.41], [2.18, 1.99, 7.25], [6.33, 9.09, 5.32], [14.59, 2.88, 12.41], [13.63, 9.96, 6.59], [7.81, 14.87, 9.18], [7.4, 11.44, 2.59], [4.14, 14.1, 6.76], [9.06, 4.59, 14.76], [2.82, 5.32, 12.04], [0.69, 9.28, 2.71]], "Se": [[10.24, 13.76, 6.42], [8.26, 2.35, 9.48], [7.82, 11.81, 12.88], [8.59, 11.41, 9.22], [12.38, 2.74, 13.35], [13.07, 4.11, 4.37], [12.31, 0.98, 1.96], [5.04, 12.41, 8.17], [14.85, 8.88, 12.64], [7.88, 6.64, 0.08], [0.93, 14.44, 2.23], [6.95, 11.34, 5.01], [4.66, 1.34, 7.55]], "Te": [[13.62, 1.14, 6.45], [9.82, 7.72, 10.48], [10.2, 13.25, 3.45], [8.05, 7.47, 4.18], [14.25, 2.12, 9.9], [6.07, 8.65, 7.88], [2.29, 12.1, 13.79], [9.06, 9.34, 2.37], [0.18, 3.64, 1.36], [2.23, 2.6, 4.57], [6.45, 13.75, 1.06], [11.02, 9.1, 13.88], [7.09, 4.54, 11.55], [14.03, 8.09, 4.46], [1.59, 7.44, 1.11], [9.77, 4.47, 12.27], [3.3, 3.3, 10.43], [1.55, 13.86, 6.42], [1.09, 0.87, 13.3], [13.73, 6.93, 0.94], [4.29, 11.48, 12.07], [3.96, 7.32, 10.72], [3.89, 1.87, 1.49], [4.82, 0.44, 14.27], [8.01, 1.19, 5.63], [10.06, 14.62, 10.99], [1.14, 11.26, 9.75], [9.31, 2.94, 3.66], [13.26, 12.58, 12.78], [1.72, 13.99, 10.01], [10.58, 12.49, 0.76], [2.49, 10.5, 4.18], [12.1, 9.24, 9.89], [0.29, 5.38, 12.69], [2.79, 4.62, 8.02], [10.93, 4.77, 1.64], [3.27, 6.17, 4.58], [1.87, 8.95, 7.21], [5.87, 0.24, 11.03], [4.06, 4.88, 14.26], [10.84, 4.25, 7.47], [9.06, 0.8, 13.4], [13.77, 12.12, 4.85], [6.82, 3.89, 2.68], [10.75, 9.73, 6.14], [5.3, 10.73, 1.05], [14.37, 11.04, 1.21], [12.7, 12.48, 8.89], [13.62, 6.46, 8.44], [0.83, 7.79, 9.56], [8.38, 7.14, 8.24], [4.69, 8.06, 1.57], [4.81, 14.19, 4.23], [6.38, 4.72, 6.52], [5.42, 8.45, 12.75], [11.48, 2.38, 9.55], [7.23, 2.74, 0.16]]}}, "density": {"method": "The volume that VASP's r²SCAN+rVV10 gave after the learned potential's quench.", "known_error": "It was about 4% under the measured density in 32 chalcogenide glasses and films.", "g_per_cm3": 5.18}, "thermal_conductivity": {"method": "Calculated by the harmonic theory of Allen and Feldman, in r²SCAN+rVV10 without spin, by our plane-wave PAW DFT code. That relaxed the cell's atoms again at its volume, to 0.003 eV/Å, and found its force constants by perturbation theory, at 300 eV and Γ. They were interpolated to 4×4×4 wavevectors, with the long-ranged forces of the Born charges. A mode's diffusivity sums its couplings to the others by the heat flux, and we gave that sum's delta function a Gaussian's standard deviation of 0.3 meV, which is four spacings of the lower half of the modes. The modes have Bose–Einstein statistics, and the structure is frozen at every temperature. Anharmonicity, the long free paths of sound waves, any electrons' heat and a film's interfaces are left out.", "known_error": "It usually reads low, and it failed its check on changes. For about 35 chalcogenide glasses and films at room temperature, it gave a median of about 0.75 of the measured value, and 0.6 to 1.15 for eight in ten. Most bulk selenides read about 0.7, as did Ge₂Sb₂Te₅, the best-measured film, while one laboratory's films and two Te-rich glasses mostly read high. It followed the changes among bulk Ge–Ga–Se glasses, but among like tellurides it did worse than assuming none. Other temperatures are unchecked, and many such glasses soften or crystallise below 600 K.", "at_300_k_w_per_m_k": 0.129, "along_x_y_and_z_at_300_k_w_per_m_k": [0.141, 0.0924, 0.153], "by_temperature_w_per_m_k": {"100 K": 0.121, "150 K": 0.126, "200 K": 0.127, "250 K": 0.128, "300 K": 0.129, "400 K": 0.129, "500 K": 0.129, "600 K": 0.13}}, "dielectric_response": {"method": "Perturbation theory in r²SCAN+rVV10 by our DFT code, on one shifted k-point, with the ions' part from the harmonic modes at Γ. One soft mode can dominate that part in a cell.", "known_error": "These weren't checked against measurements, and defect levels in a quenched cell's gap can inflate them. In 99 chalcogenide cells the electronic constant was a median 6% above that of a method in VASP, and the static one 9%. In this cell, the program warned that the k-points may be too few for this response.", "electronic_dielectric_constant": 13.4, "static_dielectric_constant": 21.3, "mean_born_charges_e": {"Ge": 2.19, "Se": -1.89, "Te": -0.72}}, "run_times": ["r²SCAN+rVV10 relaxation, perturbation theory with a field and Allen–Feldman sums in our DFT code (100 atoms): 3,343 s on 16 vCPUs (AMD EPYC)."]}